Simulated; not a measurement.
{"formula": "NaSiP", "space_group": "Cmcm", "property": "Bader charges", "method": {"name": "r²SCAN, with Bader's analysis of the density", "program": "our DFT code", "known_error": "In our tests on over 100 crystals, our DFT code's and VASP's mean charges of an element differed by 0.01 e in the median, and by about 0.3 e at most, in perchlorates, where our DFT code's match a calculation with all the electrons."}, "notes": ["A Bader charge is not an oxidation state: in a salt it's usually smaller, and in an alloy it also counts how the atoms share the space.", "Our own script averages the atoms' charges, and gives any maximum of the density on a bond between two like atoms of a non-metal or metalloid to those atoms.", "Electrons between the atoms, as in an electride, count as an atom's unless the density has a maximum there."], "caution": "The crystal's structure or ground state is in some doubt; see the notes after the results.", "structure": {"cell": {"a": 3.519, "b": 15.875, "c": 4.297}, "sites": [["Na", "4c", 0, 0.1815, 0.25], ["Si", "4c", 0, 0.9607, 0.25], ["P", "4c", 0, 0.3714, 0.25]], "relaxed_in": "r²SCAN", "starting_structure": "a calculated one from the Alexandria database"}, "values": {"mean_charges_e": {"Na": 0.83, "Si": 0.99, "P": -1.82}, "mean_basin_volumes_Å3": {"Na": 9.4, "Si": 15.5, "P": 35.2}}, "ground_state": {"method": "r²SCAN", "program": "our DFT code", "energy_above_hull_meV_per_atom": 43, "magnetic_order": "none"}, "notes_on_the_results": {"notes": ["The remaining notes are on the crystal's structure and ground state.", "The ground state's bands, in r²SCAN, touch or overlap only slightly, and that functional can close a real gap."]}, "run_times": {"this_property": ["Our DFT code, r²SCAN single point with Bader charges (6 atoms, 900 k-points): 16 s on 4 vCPUs (Intel Xeon)."]}}